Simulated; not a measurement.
{"formula": "Y4GeBiTe2", "space_group": "P2/m", "property": "Bader charges", "method": {"name": "r²SCAN+rVV10, with Bader's analysis of the density", "program": "our DFT code", "known_error": "In our tests on over 100 crystals, our DFT code's and VASP's mean charges of an element differed by 0.01 e in the median, and by about 0.3 e at most, in perchlorates, where our DFT code's match a calculation with all the electrons."}, "notes": ["Sites are numbered by element in the order of the structure's list, and are given only where an element's atoms differ by 0.05 e or more.", "A Bader charge is not an oxidation state: in a salt it's usually smaller, and in an alloy it also counts how the atoms share the space.", "Our own script averages the atoms' charges, and gives any maximum of the density on a bond between two like atoms of a non-metal or metalloid to those atoms.", "Electrons between the atoms, as in an electride, count as an atom's unless the density has a maximum there.", "The values leave out spin–orbit coupling."], "values": {"mean_charges_e": {"Y": 1.71, "Ge": -2.17, "Bi": -1.75, "Te": -1.46}, "charges_of_unlike_sites_e": {"Te1": -1.49, "Te2": -1.42}, "mean_basin_volumes_Å3": {"Y": 17.0, "Ge": 36.9, "Bi": 42.1, "Te": 41.8}}, "structure": {"cell": {"a": 7.521, "b": 4.311, "c": 7.533, "beta": 109.34}, "sites": [["Y", "2m", 0.2326, 0, 0.7621], ["Y", "2n", 0.2256, 0.5, 0.2277], ["Ge", "1a", 0, 0, 0], ["Bi", "1f", 0, 0.5, 0.5], ["Te", "1e", 0.5, 0.5, 0], ["Te", "1g", 0.5, 0, 0.5]], "relaxed_in": "r²SCAN+rVV10", "starting_structure": "a calculated one from the Alexandria database"}, "ground_state": {"method": "r²SCAN+rVV10", "program": "our DFT code", "energy_above_hull_meV_per_atom": 17, "magnetic_order": "none"}, "run_times": {"this_property": ["Our DFT code, r²SCAN+rVV10 single point with Bader charges (8 atoms, 384 k-points): 13 s on 16 vCPUs (AMD EPYC)."]}}